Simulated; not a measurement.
{"formula": "SrSn2Br6·5H2O", "space_group": "C2/c", "property": "Mössbauer parameters", "of": {"nucleus": "119Sn"}, "method": {"name": "r²SCAN+rVV10", "program": "dft", "known_error": "In our tests its isomer shifts missed 27 measured ones by 0.12 mm/s on average, and its splittings were typically a quarter off, and too large for tin(II)."}, "notes": ["The parameters are for atoms at rest. Velocities are for the γ ray of 23.87 keV. The splitting has the sign of eQVzz, for the excited level's tabulated quadrupole moment Q of −132 mb (Stone, IAEA, INDC(NDS)-0833, 2021).", "The isomer shift is against CaSnO₃ or SnO₂, from the density at the nucleus by a straight line that is fitted to the measured shifts of 27 sites. How well it ranks similar crystals hasn't been tested.", "Spin–orbit coupling is left out, which can move the gradients at and beside Sn. In our tests it moved some heavy elements' by next to nothing, and Bi's in Bi₂Se₃ by over half.", "The remaining notes are on the crystal's structure and ground state.", "The gap in r²SCAN+rVV10 is typically 20 to 30% too narrow, by our tests."], "caution": "The crystal's structure or ground state is in some doubt; see the notes after the results.", "structure": {"cell": {"a": 14.972, "b": 12.216, "c": 9.267, "beta": 111.25}, "sites": [["Sr", "4e", 0, 0.017, 0.25], ["Sn", "8f", 0.1306, 0.39, 0.9599], ["O", "4e", 0, 0.2215, 0.25], ["O", "8f", 0.0709, 0.0877, 0.5512], ["O", "8f", 0.1766, 0.0807, 0.3184], ["H", "8f", 0.0515, 0.1642, 0.5468], ["H", "8f", 0.0543, 0.2702, 0.2678], ["H", "8f", 0.1405, 0.0926, 0.5851], ["H", "8f", 0.1943, 0.1566, 0.3126], ["H", "8f", 0.2183, 0.0395, 0.2793], ["Br", "8f", 0.0634, 0.3647, 0.5905], ["Br", "8f", 0.1409, 0.1656, 0.953], ["Br", "8f", 0.1924, 0.3673, 0.2866]], "relaxed_in": "r²SCAN+rVV10", "starting_structure": "a calculated one from the Materials Project"}, "values": {"sites": {"Sn": {"isomer_shift_mm_per_s": 3.93, "quadrupole_splitting_mm_per_s": 0.62, "Vzz_1e21_V_per_m2": -7.31, "asymmetry": 0.37, "Vzz_axis": "at 40° to its shortest bond (to Br)"}}}, "ground_state": {"method": "r²SCAN+rVV10", "program": "dft", "energy_above_hull_meV_per_atom": 8, "magnetic_order": "none"}, "notes_on_the_results": {"notes": ["By Löwdin's projections, Sn's valence shell holds 1.93 s and 1.49 p electrons, of which the p orbital along the axis of Vzz holds 0.55 electrons, and the two across it 0.47 each on average. These counts move charge from anions to cations, so they compare only between sites with like neighbours, and to about 0.03 electron. In our tests an imbalance of under 0.2 electron followed the gradient poorly. In a few test crystals an s electron was worth about +3.6 mm/s of shift, and a p electron −0.4.", "The remaining notes are on the crystal's structure and ground state.", "Started from a learned potential's guess instead, DFT relaxes the crystal into another form, with space group C2/c and 16.40 Å³ per atom, which is 8 meV per atom lower.", "The crystal lies 8 meV per atom above another structure of this formula, one from the Materials Project in space group C2/c too but with its atoms arranged differently."]}, "run_times": {"this_property": ["r²SCAN+rVV10 single point with electric field gradients (48 atoms, 48 k-points): 21 s on 16 vCPUs (AMD EPYC).", "r²SCAN+rVV10 single point (48 atoms, 48 k-points): 37 s on 16 vCPUs (AMD EPYC).", "Together these used 15 vCPU-minutes."]}}